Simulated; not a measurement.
{"formula": "KHgBe2F8", "space_group": "C2/m", "property": "magnetic ground state among collinear orders", "method": {"name": "r²SCAN", "program": "dft", "known_error": "On insulators without a U in our tests, it told rightly whether a magnet has a net moment or is an antiferromagnet in 124 of 135, missed measured ordered moments by 0.4 μB on average, and gave an order to 9 of 22 that really have none. Its competing phases and elements may have used any of our builds. Put on one zero, their energies agreed within 0.13 meV per atom in nine of ten, but about one magnetic run in fifty ended in another state."}, "notes": ["The moments are spins alone, and a site's is that within a sphere whose radius is about 0.4 of its atom's shortest bond.", "A label such as F1 counts that element's sites, in the structure's order.", "The values with spin–orbit coupling rest on a further run, with no atom moved and the spins started along c. All the others leave it out."], "caution": "Some of these results are doubtful; see the notes after them.", "structure": {"cell": {"a": 7.833, "b": 5.471, "c": 8.089, "beta": 96.8}, "sites": [["K", "2a", 0, 0, 0], ["Hg", "2c", 0, 0, 0.5], ["Be", "4i", 0.3909, 0, 0.7284], ["F", "4i", 0.265, 0, 0.5508], ["F", "4i", 0.3073, 0, 0.8826], ["F", "8j", 0.0004, 0.2657, 0.2877]], "relaxed_in": "r²SCAN", "starting_structure": "a calculated one from the Alexandria database"}, "values": {"magnetic_order": "antiferromagnetic", "kind_of_order_is_decided_in_this_method": true, "net_moment_μB_per_formula_unit": 0.0, "site_moments_μB": {"Hg": [0.3, -0.3], "F1": [0.15, -0.15], "F3": [0.05, -0.05]}, "with_spin_orbit": {"sizes_of_spin_moments_μB": {"Hg": 0.3}}, "without_it_on_the_same_k_points": {"sizes_of_spin_moments_μB": {"Hg": 0.3}}, "list_of_orders": [{"order": "the ground state's order (spins opposed in half of the Hg–Hg pairs at 4.78 Å and all at 8.09 Å)", "energy_meV_per_magnetic_atom": -1.6}, {"order": "spins opposed in half of the Hg–Hg pairs at 4.78 Å and none at 8.09 Å", "energy_meV_per_magnetic_atom": -1.6}, {"order": "parallel spins", "energy_meV_per_magnetic_atom": 0}, {"order": "spins opposed in all of the Hg–Hg pairs at 4.78 Å and all at 8.09 Å", "energy_meV_per_magnetic_atom": 0.0}]}, "ground_state": {"method": "r²SCAN", "program": "dft", "energy_above_hull_meV_per_atom": 78}, "notes_on_the_results": {"notes": ["By their coarse meshes of k-points, the list's energies can be several meV off.", "Spins are opposed in half of the Hg–Hg pairs at 4.78 Å and in all at 5.47 Å. The spins form alternating (1 1 −1) layers, 4.0 Å apart.", "This is the lowest state found from seven collinear starts. The list's distances and energies, per Hg, are from rougher runs with fewer k-points, on the structure relaxed from parallel spins. With the full k-points, and relaxed only where that promised a gain, this state lies 1.6 meV per Hg below parallel spins. Relaxing this order promised next to no gain, so its structure is the one to which the parallel start relaxed. The list leaves out further states, from +0.1 up.", "In r²SCAN, a gap as narrow as this crystal's is often half the real one, or less."]}}